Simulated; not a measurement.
{"material": "amorphous Sb₃₈Se₆₂", "family": "selector and phase-change alloys", "design": {"base": "Se", "second": "Sb", "second_percent": 38, "third": null, "third_percent": 0, "fourth": null, "fourth_percent": 0}, "nominal_atomic_percent": {"Sb": 38.0, "Se": 62.0}, "method": "One cell of this glass. A learned potential (a NEP) made a melt of about 100 atoms at 1400 K. The DFT code then cooled it on r²SCAN+rVV10's own forces, from 1200 to 300 K at 14 K/ps under 0.3 GPa, at Γ, with large-core PAW datasets, a cutoff of 300 eV, a smearing of 0.15 eV, steps of 10 fs and a loose convergence of the electrons. It then relaxed the atoms and the volume at 0 K, with its usual datasets. One cell's values scatter about the glass's. The load was chosen to bring six trial glasses near their measured densities when a learned potential cooled them. So fast a quench leaves more disorder than a real glass has, and the composition may really crystallise or unmix. The DFT code calculated the cells in r²SCAN+rVV10 at Γ, without spin. A cell counts as relaxed if no force is over 0.15 eV/Å. A learned potential proposes how the ions follow a strain or a field, and directions in which it slides are pinned. That can leave one cell's modulus a fifth too high. The moduli are Voigt's averages, an upper bound. Neighbours are counted within 0.4 Å of the sum of their covalent radii but not across four-membered rings, and their means are over the atoms. The mean bond length averages each kind of bond's median. The formation energy is from the elements' crystals, in the same build and at the same cutoff but on their own k-meshes, with no correction. The electrons' responses are plain r²SCAN's. ε∞ and the Born charges are by perturbation theory, on a shifted 2×2×2 mesh. The spectrum is the DFT code's, of independent electrons on a 2×2×2 mesh, with the empty bands raised by HSE06's shift. Tauc's line is fitted where α is 100,000 to 400,000 per cm. The index is at 1550 nm, from that spectrum alone. The index leaves out the defects' absorption, below the Tauc gap or under 0.25 eV in r²SCAN. From that cut up to the foot of the range of Tauc's fit, or to 0.2 eV above the cut if that is higher, ε₂ is capped by a curve of Tauc's form, (1 − cut/E)², which is scaled to meet the spectrum there, so that ε₂ falls to zero with no step. That shape is a choice. The cut, and the share of ε₂ that the cap keeps, are the whole glass's. A nearly gapless cell's index can be a fifth from the others'. In plain r²SCAN this cell's gap is 1.35 eV at Γ, but 1.28 eV on the spectrum's mesh, so a gap at Γ overstates its band gap.", "check_against_measurements": "None of these values has been checked against measurements.", "atoms_in_the_cell": {"Sb": 38, "Se": 62}, "density_g_per_cm3": 4.916, "youngs_modulus_gpa": null, "mean_coordination": 2.4, "mean_bond_length_angstrom": 2.609, "formation_energy_ev_per_atom": -0.178, "static_dielectric_constant": 18.789, "refractive_index": 2.986, "tauc_gap_ev": 1.686, "bulk_modulus_gpa": null, "shear_modulus_gpa": null, "electronic_dielectric_constant": 8.907, "hse06_gap_between_levels_at_gamma_ev": 1.74, "failures": [], "structure_relaxed_by_dft": {"cubic_cell_side_angstrom": 14.761, "positions_angstrom": {"Sb": [[9.228, 6.317, 5.371], [13.759, 2.568, 13.03], [14.571, 8.141, 11.197], [8.881, 13.72, 0.55], [11.689, 1.358, 9.747], [6.36, 4.375, 2.783], [12.915, 5.007, 9.698], [2.542, 7.929, 7.522], [11.736, 3.303, 5.869], [11.468, 9.598, 3.399], [4.749, 13.216, 0.071], [8.769, 1.312, 4.351], [5.477, 13.626, 4.398], [8.841, 6.242, 0.563], [0.75, 11.047, 8.772], [2.33, 10.301, 1.272], [1.347, 4.31, 8.42], [8.008, 10.622, 5.502], [5.446, 9.161, 3.097], [12.504, 5.987, 3.158], [0.592, 13.9, 0.761], [5.814, 9.219, 13.84], [14.362, 9.747, 5.964], [7.955, 2.412, 14.426], [12.977, 13.113, 3.652], [5.17, 11.746, 10.931], [6.776, 5.978, 11.922], [7.387, 0.26, 10.832], [3.832, 2.413, 6.349], [3.158, 6.405, 3.243], [8.386, 3.104, 8.619], [12.571, 6.285, 13.954], [5.89, 5.867, 8.103], [12.128, 12.139, 13.626], [14.592, 14.578, 6.812], [7.787, 9.68, 9.528], [2.91, 1.416, 13.169], [14.461, 13.76, 10.921]], "Se": [[7.047, 2.562, 12.012], [13.798, 4.456, 4.827], [13.34, 2.61, 7.851], [14.056, 9.105, 3.425], [4.507, 1.032, 0.468], [6.892, 12.086, 8.98], [12.992, 14.46, 14.435], [9.807, 1.01, 7.966], [7.499, 8.655, 7.124], [12.552, 0.32, 5.263], [4.95, 14.259, 11.437], [4.923, 7.822, 11.865], [4.883, 7.401, 4.933], [8.479, 7.586, 13.085], [11.933, 7.427, 10.819], [10.432, 0.722, 12.279], [2.653, 9.533, 9.614], [10.112, 4.752, 3.44], [6.839, 12.665, 1.743], [6.324, 1.481, 8.812], [0.076, 11.363, 0.468], [2.159, 9.716, 5.638], [10.573, 5.18, 7.351], [13.832, 10.543, 10.72], [7.678, 14.138, 5.702], [7.063, 11.194, 12.627], [10.291, 10.469, 9.333], [10.189, 0.205, 2.471], [1.982, 13.726, 13.308], [11.373, 11.628, 5.014], [8.05, 9.053, 3.355], [2.668, 4.788, 6.25], [4.881, 7.115, 1.392], [0.352, 12.535, 5.056], [6.639, 1.769, 2.967], [1.045, 2.464, 14.661], [7.042, 4.127, 6.512], [14.23, 8.286, 13.778], [11.021, 7.699, 0.78], [11.23, 8.049, 5.488], [3.247, 12.568, 2.164], [10.502, 13.173, 11.842], [0.18, 1.559, 10.894], [13.072, 13.381, 8.646], [5.466, 11.195, 5.424], [0.001, 7.458, 7.569], [1.898, 13.202, 9.689], [3.858, 3.919, 3.173], [11.004, 3.695, 10.797], [2.448, 1.975, 8.524], [3.559, 14.089, 6.234], [9.954, 4.122, 14.331], [2.406, 0.828, 4.81], [13.649, 4.862, 1.079], [4.819, 4.228, 9.825], [11.312, 8.47, 8.722], [6.214, 4.287, 0.173], [2.915, 5.589, 10.142], [7.995, 6.362, 9.639], [3.362, 10.333, 13.657], [10.358, 11.607, 0.709], [14.547, 4.824, 11.835]]}}, "notes_on_the_results": {"why_null": "Values of youngs_modulus_gpa, bulk_modulus_gpa and shear_modulus_gpa that aren't known to be sound are left out."}, "run_times": ["melt and quench on a learned NEP in LAMMPS, and an anneal on PET-MAD-S 1.6, of which only 4 hot melts are used here, 6 runs (100 atoms): 901 to 1,328 s each on 4 vCPUs (AMD EPYC).", "r²SCAN+rVV10 dynamics in the DFT code, for one of a quench's four stages, 16 runs (100 atoms): 171 to 293 s each on one H100.", "r²SCAN+rVV10 relaxation, 4 runs (100 atoms): 177 to 390 s each on 8 vCPUs (Intel Xeon).", "r²SCAN optical spectrum and HSE06 levels in the DFT code, 4 runs (100 atoms): 131 to 472 s each on 16 vCPUs (AMD EPYC, Intel Xeon).", "r²SCAN+rVV10 elastic constants in the DFT code, with the ions' moves proposed by the learned potential PET-MAD-S 1.6, 4 runs (100 atoms): 304 to 422 s each on 16 vCPUs (Intel Xeon).", "r²SCAN response to a field in the DFT code, 4 runs (100 atoms): 21 to 23 s each on one H100.", "r²SCAN+rVV10 force constants in the DFT code, along moves proposed by the learned potential PET-MAD-S 1.6, 4 runs (100 atoms): 182 to 361 s each on 16 vCPUs (AMD EPYC, Intel Xeon)."]}